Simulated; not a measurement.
{"series": "The resistance of the Σ51 (117)[1-10] symmetric tilt boundary in cubic conductors", "what_changes": "the conductor, and with it any crystal structure and the boundary's lowest form, such as which element lies on its plane", "about": "These values are gathered from the members' own records, and the series may have further members that aren't given here. A pair of members is compared in the methods that have both. The methods disagree on it if two put it in opposite orders, each by more than any stated margin, and it's otherwise too close to tell if one is within that margin. Signs are counted likewise. A percentage is null where the mean size is within the margin. Agreement between methods doesn't show that they're right.", "quantities": [{"quantity": "the specific resistance at 300 K, in fΩ m²", "methods_and_checks": [{"for": ["Cu (fcc)", "Ag (fcc)", "Al (fcc)", "Mo (bcc)", "Rh (fcc)"], "about": "Landauer transmission from plane-wave DFT, in r²SCAN, PBEsol and LAK (the meta-GGA of Lebeda, Aschebrock and Kümmel), across one flat, ordered boundary that r²SCAN relaxed from potentials' proposals. The resistance leaves out the perfect crystals' ballistic one. This method missed its lab check. As a share of what measured polycrystals show for each boundary crossed, which is itself uncertain by up to twofold, the median resistance of clean coincidence boundaries was about 90% in Al, 20% in Cu and 20% in Ni. Against less certain measurements it was about 50% in Au and 80% in Mo. Aluminium's coherent twin resisted 9 times as much as in its one measurement, in each of two programs. Earlier studies by this method missed too, as real boundaries in bulk metals resisted more than the calculated ones."}, {"for": ["Au (fcc)", "Ir (fcc)", "W (bcc)"], "about": "Landauer transmission from plane-wave DFT, in r²SCAN, PBEsol, LAK (the meta-GGA of Lebeda, Aschebrock and Kümmel) and PBEsol+SOC (with spin–orbit coupling), across one flat, ordered boundary that r²SCAN relaxed from potentials' proposals. The resistance leaves out the perfect crystals' ballistic one. This method missed its lab check. As a share of what measured polycrystals show for each boundary crossed, which is itself uncertain by up to twofold, the median resistance of clean coincidence boundaries was about 90% in Al, 20% in Cu and 20% in Ni. Against less certain measurements it was about 50% in Au and 80% in Mo. Aluminium's coherent twin resisted 9 times as much as in its one measurement, in each of two programs. Earlier studies by this method missed too, as real boundaries in bulk metals resisted more than the calculated ones."}, {"for": ["Co (fcc)", "Ni (fcc)"], "about": "The resistance leaves out the perfect crystals' ballistic one. In a magnet each spin's resistance is found alone, and the two are combined in parallel. This method missed its lab check. As a share of what measured polycrystals show for each boundary crossed, which is itself uncertain by up to twofold, the median resistance of clean coincidence boundaries was about 90% in Al, 20% in Cu and 20% in Ni. Against less certain measurements it was about 50% in Au and 80% in Mo. Aluminium's coherent twin resisted 9 times as much as in its one measurement, in each of two programs. Earlier studies by this method missed too, as real boundaries in bulk metals resisted more than the calculated ones."}, {"for": ["CoAl (CsCl type)"], "about": "The resistance leaves out the perfect crystals' ballistic one. We found no usable measurement of the resistance of a boundary or fault in such a compound. On elemental metals' clean boundaries this method missed its lab check, as in earlier studies, since real polycrystals resisted up to several times as much."}, {"for": ["CoSi2 (fluorite)", "NiAl (CsCl type)", "NiSi2 (fluorite)", "RhAl (CsCl type)", "TiC (rock salt)", "TiN (rock salt)", "ZrN (rock salt)"], "about": "Landauer transmission from plane-wave DFT, in r²SCAN, PBEsol and LAK (the meta-GGA of Lebeda, Aschebrock and Kümmel), across one flat, ordered boundary that r²SCAN relaxed from potentials' proposals. The resistance leaves out the perfect crystals' ballistic one. We found no usable measurement of the resistance of a boundary or fault in such a compound. On elemental metals' clean boundaries this method missed its lab check, as in earlier studies, since real polycrystals resisted up to several times as much."}, {"for": ["HfN (rock salt)", "IrAl (CsCl type)"], "about": "Landauer transmission from plane-wave DFT, in r²SCAN, PBEsol, LAK (the meta-GGA of Lebeda, Aschebrock and Kümmel) and PBEsol+SOC (with spin–orbit coupling), across one flat, ordered boundary that r²SCAN relaxed from potentials' proposals. The resistance leaves out the perfect crystals' ballistic one. We found no usable measurement of the resistance of a boundary or fault in such a compound. On elemental metals' clean boundaries this method missed its lab check, as in earlier studies, since real polycrystals resisted up to several times as much."}, {"for": ["Pd (fcc)"], "about": "The resistance leaves out the perfect crystals' ballistic one. This method missed its lab check. As a share of what measured polycrystals show for each boundary crossed, which is itself uncertain by up to twofold, the median resistance of clean coincidence boundaries was about 90% in Al, 20% in Cu and 20% in Ni. Against less certain measurements it was about 50% in Au and 80% in Mo. Aluminium's coherent twin resisted 9 times as much as in its one measurement, in each of two programs. Earlier studies by this method missed too, as real boundaries in bulk metals resisted more than the calculated ones."}, {"for": ["Pt (fcc)"], "about": "The resistance leaves out the perfect crystals' ballistic one. This method missed its lab check. As a share of what measured polycrystals show for each boundary crossed, which is itself uncertain by up to twofold, the median resistance of clean coincidence boundaries was about 90% in Al, 20% in Cu and 20% in Ni. Against less certain measurements it was about 50% in Au and 80% in Mo. Aluminium's coherent twin resisted 9 times as much as in its one measurement, in each of two programs. Earlier studies by this method missed too, as real boundaries in bulk metals resisted more than the calculated ones."}, {"for": ["RuAl (CsCl type)"], "about": "Landauer transmission from plane-wave DFT, in r²SCAN, PBEsol and LDA, across one flat, ordered boundary that r²SCAN relaxed from potentials' proposals. The resistance leaves out the perfect crystals' ballistic one. We found no usable measurement of the resistance of a boundary or fault in such a compound. On elemental metals' clean boundaries this method missed its lab check, as in earlier studies, since real polycrystals resisted up to several times as much."}], "members": [{"member": "Cu (fcc)", "r²SCAN": 0.123, "PBEsol": 0.124, "LAK": 0.127}, {"member": "Ag (fcc)", "r²SCAN": 0.117, "PBEsol": 0.124, "LAK": 0.11}, {"member": "Al (fcc)", "r²SCAN": 0.313, "PBEsol": 0.273, "LAK": 0.322}, {"member": "Au (fcc)", "r²SCAN": 0.161, "PBEsol": 0.167, "LAK": 0.154, "PBEsol+SOC": 0.187}, {"member": "Co (fcc)"}, {"member": "CoAl (CsCl type)"}, {"member": "CoSi2 (fluorite)", "note": "The bicrystal in which it was searched was distorted even in its grains' middles, so thicker grains may have another form.", "r²SCAN": 1.96, "PBEsol": 1.88, "LAK": 2.05}, {"member": "HfN (rock salt)", "note": "In the transmission's longer slab r²SCAN leaves a force of 0.28 eV/Å on a relaxed atom.", "r²SCAN": 2.88, "PBEsol": 2.6, "LAK": 3.0, "PBEsol+SOC": 2.6}, {"member": "Ir (fcc)", "r²SCAN": 0.604, "PBEsol": 0.591, "LAK": 0.635, "PBEsol+SOC": 0.638}, {"member": "IrAl (CsCl type)", "note": "In r²SCAN and LAK: a crystal's potential in the slab strays from its bulk's by over 0.15 eV somewhere, so the slab may be too short. In the transmission's longer slab r²SCAN leaves a force of 0.26 eV/Å on a relaxed atom.", "r²SCAN": 5.48, "PBEsol": 4.74, "LAK": 7.26, "PBEsol+SOC": 5.64}, {"member": "Mo (bcc)", "r²SCAN": 0.69, "PBEsol": 0.672, "LAK": 0.722}, {"member": "Ni (fcc)"}, {"member": "NiAl (CsCl type)", "r²SCAN": 0.492, "PBEsol": 0.472, "LAK": 0.524}, {"member": "NiSi2 (fluorite)", "note": "Few or none of the search's random starts led straight to this form, so a lower one may well exist. The bicrystal in which it was searched was distorted even in its grains' middles, so thicker grains may have another form. In the transmission's longer slab r²SCAN leaves a force of 0.12 eV/Å on a relaxed atom.", "r²SCAN": 5.61, "PBEsol": 4.79, "LAK": 5.98}, {"member": "Pd (fcc)"}, {"member": "Pt (fcc)"}, {"member": "Rh (fcc)", "r²SCAN": 0.401, "PBEsol": 0.407, "LAK": 0.391}, {"member": "RhAl (CsCl type)", "note": "In the transmission's longer slab r²SCAN leaves a force of 0.14 eV/Å on a relaxed atom.", "r²SCAN": 2.17, "PBEsol": 2.05, "LAK": 2.39}, {"member": "RuAl (CsCl type)", "note": "In PBEsol and LDA: the program warned of lost moment.", "r²SCAN": 0.678, "PBEsol": 0.593, "LDA": 0.591}, {"member": "TiC (rock salt)", "r²SCAN": 12.0, "PBEsol": 12.6, "LAK": 11.0}, {"member": "TiN (rock salt)", "note": "In the transmission's longer slab r²SCAN leaves a force of 0.15 eV/Å on a relaxed atom.", "r²SCAN": 1.82, "PBEsol": 1.83, "LAK": 1.82}, {"member": "W (bcc)", "note": "In the transmission's longer slab r²SCAN leaves a force of 0.11 eV/Å on a relaxed atom.", "r²SCAN": 1.09, "PBEsol": 1.01, "LAK": 1.26, "PBEsol+SOC": 1.24}, {"member": "ZrN (rock salt)", "note": "In the transmission's longer slab r²SCAN leaves a force of 0.21 eV/Å on a relaxed atom.", "r²SCAN": 1.47, "PBEsol": 1.42, "LAK": 1.49}]}]}